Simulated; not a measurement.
{"formula": "Ba8As4Br3Cl", "space_group": "R-3m", "property": "electric field gradients and quadrupole couplings", "method": {"name": "r²SCAN+rVV10", "program": "dft", "known_error": "In our tests on 74 crystals, 83 quadrupole couplings of various elements lay typically 10% from the measured ones, and within 25% four times in five, though small ones can be far off."}, "notes": ["The gradients are for atoms at rest. Vzz is the tensor's principal value of largest size. A coupling is the size of eQVzz/h, for the isotope's tabulated quadrupole moment Q (Stone, IAEA, INDC(NDS)-0833, 2021). A site's number counts its element's sites in the structure's order.", "The remaining notes are on the crystal's structure and ground state.", "The gap in r²SCAN+rVV10 is typically 20 to 30% too narrow, by our tests."], "values": {"sites": {"Ba1": {"Vzz_1e21_V_per_m2": 4.56, "asymmetry": 0.0, "isotope": "137Ba", "quadrupole_coupling_size_MHz": 26.0, "highest_NQR_line_MHz": 13.0}, "Ba2": {"Vzz_1e21_V_per_m2": 4.68, "asymmetry": 0.18, "isotope": "137Ba", "quadrupole_coupling_size_MHz": 26.7, "highest_NQR_line_MHz": 13.4}, "As1": {"Vzz_1e21_V_per_m2": 3.31, "asymmetry": 0.0, "isotope": "75As", "quadrupole_coupling_size_MHz": 24.9, "highest_NQR_line_MHz": 12.4}, "As2": {"Vzz_1e21_V_per_m2": 3.31, "asymmetry": 0.04, "isotope": "75As", "quadrupole_coupling_size_MHz": 24.9, "highest_NQR_line_MHz": 12.5}, "Br": {"Vzz_1e21_V_per_m2": -3.0, "asymmetry": 0.1, "isotope": "79Br", "quadrupole_coupling_size_MHz": 22.4, "highest_NQR_line_MHz": 11.2}, "Cl": {"Vzz_1e21_V_per_m2": -1.09, "asymmetry": 0.0, "Vzz_axis": "along c", "isotope": "35Cl", "quadrupole_coupling_size_MHz": 2.15, "highest_NQR_line_MHz": 1.08}}}, "structure": {"cell": {"a": 9.505, "c": 23.044}, "sites": [["Ba", "6c", 0, 0, 0.2595], ["Ba", "18h", 0.1655, 0.8345, 0.5922], ["As", "3a", 0, 0, 0], ["As", "9e", 0.5, 0, 0], ["Br", "9d", 0.5, 0, 0.5], ["Cl", "3b", 0, 0, 0.5]], "relaxed_in": "r²SCAN+rVV10", "starting_structure": "a calculated one from the Alexandria database"}, "ground_state": {"method": "r²SCAN+rVV10", "program": "dft", "energy_above_hull_meV_per_atom": 2, "magnetic_order": "none"}, "notes_on_the_results": {"notes": ["By Löwdin's projections, Cl's p orbital along the axis of Vzz holds 1.84 electrons, and the two across it 1.84 each on average. These counts move charge from anions to cations, so they compare only between sites with like neighbours, and to about 0.03 electron. In our tests an imbalance of under 0.2 electron followed the gradient poorly."]}, "run_times": {"this_property": ["r²SCAN+rVV10 single point with electric field gradients (16 atoms, 4×4×4 k-mesh): 26 s on 4 vCPUs (Intel Xeon).", "r²SCAN+rVV10 single point (16 atoms, 4×4×4 k-mesh): 33 s on 4 vCPUs (Intel Xeon).", "Together these used 3.9 vCPU-minutes."]}}